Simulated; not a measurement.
{"formula": "Ba8RhAu4", "space_group": "R-3m", "property": "orbital make-up of the electronic states", "method": {"name": "r²SCAN, with Löwdin's projections of the states", "program": "our DFT code", "known_error": "In our tests on 61 crystals, our DFT code and VASP agreed within 0.05 eV on a centre and 1 point on a share nine times in ten, but another choice of orbitals often changes a share by 10 to 60% of itself, and typically moves a centre by 0.1 eV, or by 0.3 for an early metal's d and 0.7 for a metal's p."}, "notes": ["Our DFT code projects the states on free atoms' orbitals, made orthogonal by Löwdin's method, and our own script averages over energy, so counts and shares are approximate.", "The values leave out spin–orbit coupling."], "caution": "Some of these results are doubtful; see the notes after them.", "values": {"filled_shells": null, "shares_at_the_fermi_level_percent": null}, "structure": {"cell": {"a": 9.331, "c": 22.483}, "sites": [["Ba", "6c", 0, 0, 0.2469], ["Ba", "18h", 0.1579, 0.8421, 0.081], ["Rh", "3a", 0, 0, 0], ["Au", "3b", 0, 0, 0.5], ["Au", "9d", 0.5, 0, 0.5]], "relaxed_in": "r²SCAN", "starting_structure": "a calculated one from the Alexandria database"}, "ground_state": {"method": "r²SCAN", "program": "our DFT code", "energy_above_hull_meV_per_atom": 37, "magnetic_order": "ferromagnetic", "kind_of_order_is_decided_in_this_method": false}, "notes_on_the_results": {"notes": ["A run for this analysis departs from the ground state's: a moment differs by 0.83 μB. So one of the two isn't converged, or they are in different states. For that reason its figures, which follow, don't count as the crystal's values. Filled states per atom, of the shells that this analysis covers, with their centre, and in brackets their mean energies around the 10% and the 90% mark: Ba 5p, 6.0 electrons at −14.31 eV (−14.72 to −14.05); Rh 4d, 9.1 electrons at −1.54 eV (−1.66 to −1.34); Au 5d, 9.9 electrons at −4.81 eV (−5.03 to −4.36). Energies are from the Fermi level, and states are counted down to −12 eV, or −17 for Ba 5p. A shell may have gaps between its marks, and a little weight in a distant band can pull either one far out.", "A run for this analysis departs from the ground state's: a moment differs by 0.83 μB. So one of the two isn't converged, or they are in different states. For that reason its figures, which follow, don't count as the crystal's values. States at the Fermi level, per eV and per atom of each element: Ba 5d 0.753, Rh 4d 0.130 and Au 5d 0.018. So the states there are 67% Ba 5d, 1% Rh 4d, 1% Au 5d and 31% in other orbitals. The d shell of Ba is wide enough to take in part of its neighbours' states, so its share can be too high. All the states, of both spins, per eV and atom: 0.692 at the Fermi level. Below it they average 0.696 over 0.3 eV and 0.692 over 1.5 eV, and above it 0.738 and 1.266. Within 1.5 eV of the Fermi level, and averaged over about 0.1 eV, that density is highest (2.07) at +1.20 eV. It is lowest (0.33) at −1.20 eV.", "The remaining notes are on the crystal's structure and ground state.", "The magnetic order is undecided, since no order with opposed spins was tried. DFT often gives a metal weak moments that the real one lacks, so this one's may not be real."]}, "run_times": {"this_property": ["Our DFT code, r²SCAN single point with density of states, 4 runs (13 atoms, 9×9×9 k-mesh for the density of states, spin-polarised): from 1.9 min (5×5×5 k-mesh) to 2.8 min (7×7×7 k-mesh) on 16 vCPUs (AMD EPYC), summing to 9.9 min.", "Of these, the runs added for the analysis of the shells (methods run: r²SCAN) used 84 vCPU-minutes.", "Of these, the runs added for the analysis of the Fermi level (methods run: r²SCAN) used 75 vCPU-minutes.", "A calculation may also rest on runs that weren't added for it."]}}